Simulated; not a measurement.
{"material": "LiCu2Si", "structure_type": "space group Fm-3m", "space_group": "Fm-3m (225)", "method": "Plane-wave PAW DFT, on a perfect, fully ordered crystal. r²SCAN, PBEsol and RPBE each relaxed it at 0 K within its space group, and searched its primitive cell for a lower electronic or magnetic state. Each keeps its own lattice. The main method is r²SCAN, whose lattice and moments any further method takes, with no such search. Spin–orbit coupling is left out unless it's named. Each film or square line is a flawless single crystal at 295 K, with the bulk's bands, and with walls that are assumed to scatter every electron diffusely. Grain boundaries, liners, surface states and confinement are left out, so the narrowest widths only show that model's limit. It's solved in the relaxation-time approximation, in which each state takes the transport time of the nearest patch of the Fermi surface in the bulk's full Boltzmann solution for scattering by phonons. A mean is over 192 evenly spread orientations, as for long grains in series.", "lab_check": "This model passed its lab check on elemental metals' films. With diffuse faces the main method differed from 16 measured rises in resistivity of thin single-crystal films, of 6 elemental metals and nearly all from one laboratory, by 39% on average (12 too low), where our limit for passing is 50%, and gave about half of the one magnet's. It differed from 12 less certain values by a factor of 1.5 on average. An earlier study of this model missed a stricter limit on more films. Lines are unchecked. No compound has a firm check.", "conventional_cell_by_method": {"r²SCAN": {"a_A": 5.6996}, "PBEsol": {"a_A": 5.6798}, "RPBE": {"a_A": 5.8246}}, "primitive_cell_in_r²SCAN": {"vectors_A": [[0.0, 2.8498, 2.8498], [2.8498, 0.0, 2.8498], [2.8498, 2.8498, 0.0]], "fractional_sites": [["Li", 0.0, 0.0, 0.0], ["Cu", 0.25, 0.25, 0.25], ["Cu", 0.75, 0.75, 0.75], ["Si", 0.5, 0.5, 0.5]]}, "largest_difference_from_a_fuller_solution_on_the_Cartesian_axes_at_5_to_20_nm_percent": {"r²SCAN": 0.8, "PBEsol": 0.8, "RPBE": 0.6}, "widths_nm": [2, 3, 4, 5, 7, 10, 15, 20, 30, 50], "mean_resistivity_uohm_cm": {"r²SCAN": {"bulk": 5.31, "film": [23.6, 18.2, 15.4, 13.6, 11.4, 9.7, 8.27, 7.53, 6.76, 6.15], "line": [48.9, 34.7, 27.5, 23.1, 18.1, 14.2, 11.2, 9.7, 8.18, 6.97]}, "PBEsol": {"bulk": 5.13, "film": [23.1, 17.9, 15.1, 13.3, 11.2, 9.46, 8.06, 7.32, 6.57, 5.96], "line": [48.2, 34.1, 27.0, 22.7, 17.7, 14.0, 11.0, 9.48, 7.97, 6.77]}, "RPBE": {"bulk": 5.94, "film": [24.9, 19.3, 16.4, 14.5, 12.2, 10.4, 8.97, 8.2, 7.41, 6.79], "line": [50.6, 36.0, 28.6, 24.1, 19.0, 15.1, 12.0, 10.4, 8.85, 7.62]}}, "least_and_most_of_the_orientations_tried_in_r²SCAN_uohm_cm": {"film": {"5 nm": [11.8, 14.9], "10 nm": [8.8, 10.3], "20 nm": [7.06, 7.82]}, "line": {"5 nm": [19.4, 24.6], "10 nm": [12.6, 14.9], "20 nm": [9.0, 9.98]}}, "by_top_face_in_r²SCAN_uohm_cm": {"(001), with the current along [110]": {"film": {"5 nm": 13.6, "10 nm": 10.0, "20 nm": 7.8}, "line": {"5 nm": 24.3, "10 nm": 14.8, "20 nm": 9.87}}, "(001), with the current at right angles to [110]": {"film": {"5 nm": 13.6, "10 nm": 10.0, "20 nm": 7.8}, "line": {"5 nm": 24.3, "10 nm": 14.8, "20 nm": 9.87}}, "(110), with the current along [1-10]": {"film": {"5 nm": 11.8, "10 nm": 8.8, "20 nm": 7.06}, "line": {"5 nm": 24.3, "10 nm": 14.8, "20 nm": 9.87}}, "(110), with the current at right angles to [1-10]": {"film": {"5 nm": 12.4, "10 nm": 9.22, "20 nm": 7.39}, "line": {"5 nm": 22.7, "10 nm": 14.3, "20 nm": 9.85}}, "(111), with the current along [10-1]": {"film": {"5 nm": 14.6, "10 nm": 10.1, "20 nm": 7.65}, "line": {"5 nm": 24.6, "10 nm": 14.9, "20 nm": 9.98}}, "(111), with the current at right angles to [10-1]": {"film": {"5 nm": 14.6, "10 nm": 10.1, "20 nm": 7.65}, "line": {"5 nm": 23.0, "10 nm": 14.1, "20 nm": 9.61}}}, "mean_resistivity_of_a_10_nm_line": {"range_across_methods_as_percent_of_their_mean": 7.6, "over_copper's_in_the_same_functional": {"r²SCAN": 1.75, "PBEsol": 1.74, "RPBE": 1.73}}, "mean_resistivity_of_a_5_nm_line": {"range_across_methods_as_percent_of_their_mean": 6.1, "over_copper's_in_the_same_functional": {"r²SCAN": 1.59, "PBEsol": 1.58, "RPBE": 1.56}}, "run_times": ["r²SCAN relaxation of the crystal, with a search for lower electronic states, in the DFT code (4 atoms): 91 s on 16 vCPUs (Intel Xeon).", "PBEsol relaxation of the crystal, with a search for lower electronic states, in the DFT code (4 atoms): 26 s on 32 vCPUs (AMD EPYC).", "RPBE relaxation of the crystal, with a search for lower electronic states, in the DFT code (4 atoms): 31 s on 32 vCPUs (Intel Xeon).", "r²SCAN phonons and phonon-limited resistivity, in the DFT code (4 atoms): 167 s on 32 vCPUs (AMD EPYC).", "PBEsol phonons and phonon-limited resistivity, in the DFT code (4 atoms): 98 s on 32 vCPUs (AMD EPYC).", "RPBE phonons and phonon-limited resistivity, in the DFT code (4 atoms): 600 s on 32 vCPUs (Intel Xeon)."]}